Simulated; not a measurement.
{"formula": "Y2Mo3O12", "space_group": "Pba2", "property": "relaxed structure and formation energy", "method": {"name": "r²SCAN", "program": "dft", "known_error": "On oxides and halides in our tests, it missed measured formation enthalpies by 0.07 eV per atom and volumes by 1% on average. Its competing phases and elements may have used one too. Put on one zero, their energies agreed within 0.13 meV per atom in nine of ten, but about one magnetic run in fifty ended in another state."}, "notes": ["A learned potential took the relaxation's first steps, and DFT finished it. No distortion of lower symmetry was looked for, except any that an order of spins or orbitals brings, so the crystal may be unstable against one.", "The hull is built from a list of measured and predicted phases of these elements, in the same method. Most of those were relaxed by a learned potential and then loosely by DFT, which in a few left the potential's cell as it was.", "In our tests the cohesive energies of 22 transition metals missed by 0.4 eV per atom on average, and a compound carries its elements' errors in proportion.", "A label such as Y1 counts that element's sites, in the structure's order.", "The formation energy is relative to hcp Y (ferromagnetic in r²SCAN, unlike the real metal; the moments lower that metal by about 40 meV per Y atom), bcc Mo and O₂ molecules.", "A real form can lie above another if it is made at high pressure or temperature. DFT can also misrank two forms, as r²SCAN puts rutile above anatase, and hcp Co above bcc.", "In a wide-gap oxide of Ti, V, Nb, Ta, Mo or W, the gap in r²SCAN is typically 0 to 15% below the measured edge of absorption, by our tests."], "structure": {"cell": {"a": 10.319, "b": 10.353, "c": 10.601}, "sites": [["Y", "4c", 0.0067, 0.1876, 0], ["Y", "4c", 0.1878, 0.5038, 0.4744], ["Mo", "4c", 0.0026, 0.7937, 0.38], ["Mo", "4c", 0.205, 0.5119, 0.0936], ["Mo", "4c", 0.2422, 0.7563, 0.7368], ["O", "4c", 0.0065, 0.3726, 0.4284], ["O", "4c", 0.0224, 0.1951, 0.2166], ["O", "4c", 0.1188, 0.1168, 0.4566], ["O", "4c", 0.1141, 0.3854, 0.0278], ["O", "4c", 0.122, 0.8291, 0.8306], ["O", "4c", 0.1279, 0.9945, 0.0476], ["O", "4c", 0.1446, 0.1807, 0.837], ["O", "4c", 0.1546, 0.665, 0.0419], ["O", "4c", 0.1589, 0.8475, 0.4185], ["O", "4c", 0.1695, 0.6421, 0.6363], ["O", "4c", 0.1823, 0.3746, 0.6427], ["O", "4c", 0.1921, 0.5105, 0.2583]], "relaxed_in": "r²SCAN", "before_relaxation": {"source": "a measured one from the Crystallography Open Database", "space_group": "Pba2", "cell": {"a": 10.302, "b": 10.324, "c": 10.572}, "sites": [["Y", "4c", 0.0055, 0.1864, 0], ["Y", "4c", 0.1863, 0.5035, 0.475], ["Mo", "4c", 0.0026, 0.7935, 0.3807], ["Mo", "4c", 0.2046, 0.5097, 0.095], ["Mo", "4c", 0.2434, 0.7557, 0.7382], ["O", "4c", 0.0049, 0.3748, 0.4314], ["O", "4c", 0.0163, 0.1935, 0.2145], ["O", "4c", 0.1189, 0.1185, 0.4572], ["O", "4c", 0.1192, 0.3795, 0.0317], ["O", "4c", 0.1254, 0.8288, 0.8302], ["O", "4c", 0.13, 0.9955, 0.0502], ["O", "4c", 0.1422, 0.1814, 0.8381], ["O", "4c", 0.1505, 0.6591, 0.0419], ["O", "4c", 0.1579, 0.8494, 0.4228], ["O", "4c", 0.1697, 0.6419, 0.6388], ["O", "4c", 0.1811, 0.3748, 0.643], ["O", "4c", 0.1935, 0.5105, 0.2556]]}}, "values": {"formation_energy_eV_per_atom": -2.723, "energy_above_hull_meV_per_atom": 7, "cohesive_energy_eV_per_atom": 6.21, "band_gap_eV": 3.98, "gap_is_direct": false, "least_direct_gap_eV": 3.99, "density_g_per_cm3": 3.86, "volume_Å3_per_atom": 16.65, "magnetic_order": "none", "dimensions_of_bonding": 3, "is_polar": true, "nearest_neighbours_Å": {"Mo–O": 1.75, "Y–O": 2.23}, "neighbours": {"Y1 and Y2": "7 O at 2.23 to 2.43 Å", "Mo1, Mo2 and Mo3": "4 O at 1.75 to 1.80 Å [MoO₄ tetrahedron, angles 107 to 113°]", "O1 and O6": "1 Mo at 1.80 Å and 2 Y at 2.36 to 2.43 Å", "O2, O3, O4, O5, O7, O8, O9, O10, O11 and O12": "1 Mo at 1.75 to 1.76 Å and 1 Y at 2.23 to 2.35 Å"}, "shortest_distances_of_other_pairs_Å": {"Y–Mo": 3.62, "Y–Y": 3.88}, "lowest_mixture_of_other_formulas": [{"formula": "Y2Mo4O15", "space_group": "P2_1/c", "share_of_atoms": 0.824, "formation_energy_eV_per_atom": -2.607, "structure_is_from": "the Materials Project"}, {"formula": "Y2MoO6", "space_group": "C2/c", "share_of_atoms": 0.176, "formation_energy_eV_per_atom": -3.21, "structure_is_from": "the Materials Project"}], "energy_above_that_mixture_meV_per_atom": -10}, "measured": ["Measured at an unlisted temperature: a = 10.302 Å, b = 10.324 Å and c = 10.572 Å (Laufer et al., New Journal of Chemistry, 2013; COD 7054113). The relaxed volume is 0.7% larger. In the measured cell, the relaxed fractional coordinates put every atom within 0.09 Å of its measured place.", "Measured on Y2(MoO4)3 (tetragonal, P-421m): density 4.79 g/cm³.", "Measured on Y2Mo3O12 (phase not stated): optical gap 4.1 eV (undoped, sol-gel sample, absorbs water, optical absorption).", "Measured: volume 16.54 Å³/atom (293 K, diffraction)."], "notes_on_the_results": {"notes": ["Through its 7 O, each Y shares an edge with 1 Y, and corners with 7 Mo. Through their 4 O, Mo1 and Mo2 each share corners with 5 Y. Through its 4 O, Mo3 shares corners with 4 Y.", "The crystal lies 7 meV per atom above another structure of this formula, one built by analogy with a form of Sm₂Mo₃O₁₂, in space group C2/c. That structure has a formation energy of −2.729 eV per atom and 13.4 Å³ per atom, and is listed with 34 atoms in its primitive cell. On its own mesh of k-points, that structure's gap is 3.6 eV in r²SCAN.", "The relaxed crystal is itself among the listed phases, one from the Materials Project, and the Materials Project or the COD lists a sample in its space group.", "No moments survive from a start with parallel spins.", "The band gap is indirect, from the zone-boundary point k = (0, 0.5, 0) to Γ. The least direct gap lies at Γ. Here k is in the reciprocal axes of the conventional cell."]}, "run_times": {"relaxation_and_ground_state": ["The learned potential PET-MAD, first guess at the structure, which DFT may not use (68 atoms): 21 s on 4 vCPUs (Intel Xeon).", "r²SCAN single point, 2 runs (68 atoms): 42 s (36 k-points) and 54 s (3×3×3 k-mesh, spin-polarised) on 16 vCPUs (AMD EPYC).", "r²SCAN relaxation (68 atoms, 3×3×3 k-mesh, 4 steps): 53 s on 16 vCPUs (AMD EPYC).", "r²SCAN single point with band energies, 2 runs (68 atoms, 3×3×3 k-mesh): 67 s (bands at 24 k-points) and 94 s (bands at 47 k-points) on 16 vCPUs (AMD EPYC).", "Together these used 84 vCPU-minutes."]}}